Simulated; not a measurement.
{"formula": "CaP4", "space_group": "P2_1/c", "property": "effective masses", "method": {"name": "r²SCAN without spin–orbit coupling or phonons, as the bare bands' conductivity masses, averaged over each edge's carriers at 300 K", "program": "The DFT code and BoltzTraP2 26.3.1"}, "notes": ["A carrier's mass is the harmonic mean over directions.", "The distance to the next band is the least at one k-point, among the states within 0.1 eV of the edge.", "Coordinates of k are in the reciprocal axes of the conventional cell."], "caution": "Some of these results are doubtful; see the notes after them.", "structure": {"cell": {"a": 5.722, "b": 5.239, "c": 7.814, "beta": 98.23}, "sites": [["Ca", "2a", 0, 0, 0], ["P", "4e", 0.2876, 0.2052, 0.7595], ["P", "4e", 0.4043, 0.5961, 0.1016]], "relaxed_in": "r²SCAN", "starting_structure": "a calculated one from the Alexandria database"}, "values": {"electron_mass_mₑ": 0.8, "electron_masses_by_direction_mₑ": {"at 17° from [101]": 0.36, "along b": 1.6, "along [10−1]": 3.2}, "electron_density_of_states_mass_mₑ": 1.8, "effective_density_of_conduction_states_at_300_K_per_cm3": 6.1e+19, "conduction_bottom_at": "near k = (0.11, 0, −0.19)", "distance_to_the_next_conduction_band_eV": 0.84, "hole_mass_mₑ": 0.65, "hole_masses_by_direction_mₑ": {"at 12° from the normal to the ab plane": 0.5, "at 12° from a": 0.51, "along b": 1.5}, "hole_density_of_states_mass_mₑ": 0.69, "effective_density_of_valence_states_at_300_K_per_cm3": 1.4e+19, "valence_top_at": "zone-boundary point k = (0.5, 0, 0)", "distance_to_the_next_valence_band_eV": 0.8}, "ground_state": {"method": "r²SCAN", "program": "dft", "energy_above_hull_meV_per_atom": 12, "magnetic_order": "none"}, "notes_on_the_results": {"notes": ["The gap of these bands, 0.59 eV, is well under HSE06's with spin–orbit coupling, 1.08, so their edges may be other states than the real ones, or have other shapes.", "The remaining notes are on the crystal's structure and ground state.", "At its size, the gap in r²SCAN is typically 20 to 40% too narrow, by our tests, and can be under half the real one."], "on_the_method": {"known_error": "These bands' gap is far from HSE06's, which our tests don't cover, and a light band's mass can then be off by a factor of two or more."}}, "run_times": {"this_property": ["r²SCAN single point with band energies, 6 runs (10 atoms, 96 k-points): from 8 s (bands at 66 k-points) to 14 s (bands at 320 k-points) on 16 vCPUs (AMD EPYC), summing to 59 s.", "r²SCAN single point with band energies (10 atoms, 96 k-points, bands at 1 k-point): 10 s on 4 vCPUs (AMD EPYC).", "BoltzTraP2, band interpolation and Boltzmann transport (10 atoms, 2 bands, 639 irreducible k-points): 21 s on 4 vCPUs (Intel Xeon).", "Together these used 18 vCPU-minutes."]}}